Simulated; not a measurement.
{"formula": "C22H34CoN2O20Zn", "space_group": "P-1", "property": "refractive index and optical absorption", "method": {"name": "r²SCAN+U+rVV10 by independent particles, moved to HSE06's gap, without excitons, local fields, phonons or spin–orbit coupling", "program": "dft", "known_error": "We have no test on magnets, and in our tests on 54 other crystals with direct gaps over 1.2 eV, it missed the refractive index measured below the gap by 3% on average."}, "notes": ["In a magnet one shift for all transitions is crude, and those within an ion's own shell, which colour many such crystals, are missing. Local fields would lower the index and the absorption most for light polarised perpendicular to its chains.", "The onsets share the error of HSE06's gap. In our tests on 44 magnetic insulators of 3d metals, HSE06 missed the measured gap, mostly an edge of absorption, by 0.7 eV on average, and was usually too wide.", "Coordinates of k are in the reciprocal axes of the conventional cell.", "The remaining notes are on the crystal's structure and ground state.", "In our tests on oxides, the gap in r²SCAN with a U missed measured ones by 0.5 eV on average, and was about as often too wide as too narrow.", "r²SCAN+U+rVV10 can choose the wrong magnetic order, or give one to a crystal that really has none."], "caution": "The crystal's structure or ground state is in some doubt; see the notes after the results.", "values": {"refractive_index_at_long_wavelengths": 1.69, "electronic_permittivity": 2.84, "refractive_index_at_589_nm": 1.72, "refractive_index_at_589_nm_by_polarisation": {"at 27° from a": 1.52, "at 28° from b": 1.8, "at 24° from c": 1.82}, "birefringence_at_long_wavelengths": 0.268, "birefringence_at_589_nm": 0.3, "abbe_number": 28, "onset_of_direct_absorption_at_1_per_μm_eV": 4.48, "onset_above_band_gap_eV": 0.19, "onset_of_direct_absorption_at_10_per_μm_eV": 4.93, "direct_absorption_at_589_nm_per_μm": 0, "efficiency_of_an_ideal_solar_cell_0.5_μm_thick_by_direct_absorption_percent": 0.0}, "structure": {"cell": {"a": 7.009, "b": 10.473, "c": 10.41, "alpha": 111.1, "beta": 90.11, "gamma": 102.24}, "sites": [["N", "2i", 0.0189, 0.0188, 0.6435], ["H", "2i", 0.0404, 1.0059, 0.2745], ["H", "2i", 0.0883, 0.1899, 0.4916], ["H", "2i", 0.0857, 0.3238, 0.8329], ["H", "2i", 0.1346, 0.8215, 0.3277], ["H", "2i", 0.156, 0.0893, 0.6787], ["H", "2i", 0.1583, 0.85, 0.5763], ["H", "2i", 0.1632, 0.8074, 0.7957], ["H", "2i", 0.2633, 0.9942, 0.4335], ["H", "2i", 0.2635, 0.4049, 0.3325], ["H", "2i", 0.2676, 0.146, 0.1817], ["H", "2i", 0.2895, 0.9653, 0.8325], ["H", "2i", 0.3189, 0.398, 0.4757], ["H", "2i", 0.3255, -0.0036, 0.1524], ["H", "2i", 0.33, 0.7644, 0.9448], ["H", "2i", 0.4095, 0.5604, 0.2243], ["H", "2i", 0.4377, 0.2701, 0.5904], ["H", "2i", 0.4281, 0.6317, 0.4734], ["Zn", "1a", 0, 0, 0], ["Co", "1g", 0, 0.5, 0.5], ["C", "2i", 0.05, 0.8885, 0.5341], ["C", "2i", 0.1215, 0.919, 0.4091], ["C", "2i", 0.1201, 0.5301, 0.7358], ["C", "2i", 0.1664, 0.423, 0.9066], ["C", "2i", 0.1977, 0.5426, 0.8736], ["C", "2i", 0.207, 0.2975, 0.064], ["C", "2i", 0.2392, 0.4292, 0.0335], ["C", "2i", 0.3019, 0.6705, 0.9694], ["C", "2i", 0.346, 0.5566, 0.1278], ["C", "2i", 0.3771, 0.6779, 0.0966], ["C", "2i", 0.4937, 0.1867, 0.8082], ["O", "2i", 0.0239, 0.4125, 0.6524], ["O", "2i", 0.1095, 0.1863, 0.9725], ["O", "2i", 0.1505, 0.6359, 0.6993], ["O", "2i", 0.161, 0.9074, 0.8389], ["O", "2i", 0.216, 0.0441, 0.1622], ["O", "2i", 0.2599, 0.4541, 0.4338], ["O", "2i", 0.2807, 0.304, 0.1778], ["O", "2i", 0.3893, 0.1895, 0.7105], ["O", "2i", 0.4499, 0.2974, 0.5095], ["O", "2i", 0.4913, 0.0773, 0.8337]], "relaxed_in": "r²SCAN+U+rVV10 (U = 2.3 eV on Co)", "starting_structure": "a measured one from the Crystallography Open Database"}, "ground_state": {"method": "r²SCAN+U+rVV10", "program": "dft", "energy_above_hull_meV_per_atom": 106, "magnetic_order": "ferromagnetic", "kind_of_order_is_decided_in_this_method": false}, "notes_on_the_results": {"notes": ["Every transition is moved up by 0.98 eV, which makes the least direct gap 4.32 eV, as in HSE06. The band gap in HSE06 is 4.28 eV, and without phonons nothing is absorbed between the two.", "The transition across r²SCAN+U+rVV10's least direct gap, at the zone-boundary point k = (0.5, 0, 0), is forbidden or nearly so: its Kane energy 2|p|²/m is under 0.01 eV. The first transition at that point whose mean Kane energy is 1 eV or more lies 0.66 eV higher.", "Some polarisation reaches 1 per μm at 4.46 eV, and at 4.94 eV all of them do, a spread of 0.48 eV. The first polarisation lies at 34° from c and the last at 23° from a, 85° apart.", "Up to 11 eV, the mean ε₂, smoothed by 0.1 eV, has peaks of 3.5 at 5.9 eV, 1.0 at 6.7 eV and 1.5 at 9.6 eV.", "The remaining notes are on the crystal's structure and ground state.", "Its volume ends 5% smaller than in the measured structure from which it began. The calculation leaves out thermal and zero-point expansion.", "The magnetic order is undecided, since the lowest states are too close to rank with confidence. The spins lie 7.0 Å or more apart and hardly couple, so they would be paramagnetic at all but the lowest temperatures."]}, "run_times": {"this_property": ["HSE06 single point with band energies (80 atoms, 12 k-points, bands at 6 k-points, spin-polarised): 96 s on 32 vCPUs (AMD EPYC).", "r²SCAN+U+rVV10 single point with independent-particle optics (80 atoms, 72 k-points, 325 bands, k·p interpolation between the k-points, spin-polarised): 3.8 min on 16 vCPUs (AMD EPYC).", "r²SCAN+U+rVV10 single point with independent-particle optics (80 atoms, 72 k-points, 1 k-point for the optics, 113 empty bands, spin-polarised): 6.2 min on 16 vCPUs (AMD EPYC).", "Together these used 3.5 vCPU-hours."]}}